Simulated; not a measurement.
{"formula": "In2Sn2Bi", "space_group": "P-3m1", "property": "orbital make-up of the electronic states", "method": {"name": "r²SCAN+rVV10, with Löwdin's projections of the states", "program": "our DFT code", "known_error": "In our tests on 61 crystals, our DFT code and VASP agreed within 0.05 eV on a centre and 1 point on a share nine times in ten, but another choice of orbitals often changes a share by 10 to 60% of itself, and typically moves a centre by 0.1 eV, or by 0.3 for an early metal's d and 0.7 for a metal's p."}, "notes": ["Our DFT code projects the states on free atoms' orbitals, made orthogonal by Löwdin's method, and our own script averages over energy, so counts and shares are approximate.", "A shell's centre is the mean energy of the middle 80% of its filled states, over all its element's atoms, and its marks are the means around their 10% and 90% points. Its count includes its share of the bonds, so a formally empty shell has one too.", "Energies are from the Fermi level, and states are counted down to −17 eV. A shell may have gaps between its marks, so its centre is a mean and needn't be a level. Weight in a distant band can pull a mark far out, and the centre too.", "Densities of states are of both spins, and are converged to about 5%, except beside narrow peaks and in dips. Those at the Fermi level are averaged over about 0.1 eV, so beside a steep edge they take in its tail.", "The rest of the states lies in shells that aren't named, such as most elements' outer s, or in no orbital, as between the atoms.", "These states are calculated without spin–orbit coupling, which would split Bi 6p, In 5p and Sn 5p."], "values": {"filled_shells": {"In 5s": {"electrons_per_atom": 1.4, "centre_eV": -4.49, "lower_mark_eV": -8.1, "upper_mark_eV": -1.1}, "In 5p": {"electrons_per_atom": 1.7, "centre_eV": -3.95, "lower_mark_eV": null, "upper_mark_eV": -0.6}, "Sn 5s": {"electrons_per_atom": 1.7, "centre_eV": -6.44, "lower_mark_eV": -9.9, "upper_mark_eV": -1.8}, "Sn 5p": {"electrons_per_atom": 2.2, "centre_eV": -3.33, "lower_mark_eV": -8.4, "upper_mark_eV": -0.6}, "Bi 6s": {"electrons_per_atom": 1.9, "centre_eV": -10.81, "lower_mark_eV": -13.0, "upper_mark_eV": -4.7}, "Bi 6p": {"electrons_per_atom": 3.0, "centre_eV": -3.06, "lower_mark_eV": -7.3, "upper_mark_eV": -0.6}}, "states_at_the_fermi_level_per_eV_per_atom": 0.52, "mean_states_per_eV_per_atom_in_ranges_from_the_fermi_level": {"−1.5 to 0 eV": 0.46, "−0.3 to 0 eV": 0.48, "0 to 0.3 eV": 0.49, "0 to 1.5 eV": 0.56}, "shares_at_the_fermi_level_percent": {"Sn 5p": 34, "In 5p": 23, "Bi 6p": 20, "In 5s": 12, "Sn 5s": 6, "Bi 6s": 1, "the rest": 3}, "states_at_the_fermi_level_per_eV_per_atom_of_its_element": {"In 5s": 0.15, "In 5p": 0.3, "Sn 5s": 0.081, "Sn 5p": 0.45, "Bi 6s": 0.024, "Bi 6p": 0.53}}, "structure": {"cell": {"a": 3.399, "c": 13.704}, "sites": [["In", "2d", "1/3", "2/3", 0.2065], ["Sn", "2d", "1/3", "2/3", 0.5981], ["Bi", "1a", 0, 0, 0]], "relaxed_in": "r²SCAN+rVV10", "starting_structure": "a calculated one from the Alexandria database"}, "ground_state": {"method": "r²SCAN+rVV10", "program": "our DFT code", "energy_above_hull_meV_per_atom": 138, "magnetic_order": "none"}, "notes_on_the_results": {"notes": ["Part of In 5p lies far down, among the s bands, which pull its lower mark down to −9.8 eV, so that isn't given as a value.", "Within 1.5 eV of the Fermi level the density of states, per eV and atom and averaged over about 0.1 eV, is highest (0.66) at +1.40 eV. Within 1.5 eV of the Fermi level it is lowest (0.41) at −1.30 eV."]}, "run_times": {"this_property": ["Our DFT code, r²SCAN+rVV10 single point with density of states (5 atoms, 432 k-points, 2,420-point k-mesh for the density of states): 18 s on 16 vCPUs (Intel Xeon)."]}}